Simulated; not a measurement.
{"formula": "RbCeZnS3", "space_group": "Cmcm", "property": "electric field gradients and quadrupole couplings", "method": {"name": "r²SCAN+rVV10", "program": "dft", "known_error": "In our tests on 74 crystals, none a known magnet or with a U, 83 quadrupole couplings lay typically 10% from the measured ones, but small ones can be far off, and in four salts with nearly degenerate d orbitals Fe's Mössbauer splittings were mostly 1.6 to 3 times too large."}, "notes": ["The gradients are for atoms at rest. Vzz is the tensor's principal value of largest size. A coupling is the size of eQVzz/h, for the isotope's tabulated quadrupole moment Q (Stone, IAEA, INDC(NDS)-0833, 2021). A site's number counts its element's sites in the structure's order.", "Spin–orbit coupling is left out, which can move the gradients at and beside Ce. In our tests it moved some heavy elements' by next to nothing, and Bi's in Bi₂Se₃ by over half.", "The gradients are those of the magnetic state, whose order, uneven filling of the orbitals or slight distortion can give a site a gradient or an asymmetry that the structure's symmetry forbids. Where it makes a site's atoms differ, the largest is given. An NQR line leaves out the hyperfine field of that order, which would split it.", "The remaining notes are on the crystal's structure and ground state.", "r²SCAN leaves the 4f electron of trivalent Ce at the Fermi level, which can make an insulator a metal. A partly filled 4f shell has several states in r²SCAN, and a calculation can end in one that is up to 0.1 eV per atom above the lowest.", "r²SCAN+rVV10 can choose the wrong magnetic order, or give one to a crystal that really has none."], "caution": "The crystal's structure or ground state is in some doubt; see the notes after the results.", "structure": {"cell": {"a": 4.12, "b": 14.358, "c": 10.957}, "sites": [["Rb", "4c", 0, 0.259, 0.25], ["Ce", "4a", 0, 0, 0], ["Zn", "4c", 0, 0.5397, 0.25], ["S", "4c", 0, 0.9439, 0.25], ["S", "8f", 0, 0.3755, 0.572]], "relaxed_in": "r²SCAN+rVV10", "starting_structure": "a calculated one from the Open Quantum Materials Database"}, "values": {"sites": {"Rb": {"Vzz_1e21_V_per_m2": -0.8, "asymmetry": 0.59, "isotope": "87Rb", "quadrupole_coupling_size_MHz": 2.59, "highest_NQR_line_MHz": 1.37}, "Ce": {"Vzz_1e21_V_per_m2": null}, "Zn": {"Vzz_1e21_V_per_m2": -5.17, "asymmetry": 0.08, "Vzz_axis": "along c", "isotope": "67Zn", "quadrupole_coupling_size_MHz": 15.2, "highest_NQR_line_MHz": 4.57}, "S1": {"Vzz_1e21_V_per_m2": 7.07, "asymmetry": 0.61, "isotope": "33S", "quadrupole_coupling_size_MHz": 11.9, "highest_NQR_line_MHz": 6.29}, "S2": {"Vzz_1e21_V_per_m2": 7.94, "asymmetry": 0.11, "isotope": "33S", "quadrupole_coupling_size_MHz": 13.3, "highest_NQR_line_MHz": 6.68}}}, "ground_state": {"method": "r²SCAN+rVV10", "program": "dft", "energy_above_hull_meV_per_atom": 20, "magnetic_order": "antiferromagnetic", "kind_of_order_is_decided_in_this_method": false}, "notes_on_the_results": {"notes": ["In 10²¹ V/m², Vzz comes out as +7.39 (asymmetry 0.33) at Ce. That isn't given as a value, since the f shell may be partly filled, and this calculation can't be relied on for which of its orbitals are filled.", "The remaining notes are on the crystal's structure and ground state.", "The magnetic order is undecided, since the lowest states are too close to rank with confidence.", "The gap depends on the order: in r²SCAN+rVV10 and on the same k-points, another state, with a net moment of 1.0 μB per formula unit, has a gap that is 0.13 eV narrower.", "Beside the open 4f shell of trivalent Ce, the gap in r²SCAN+rVV10 usually opens at the 4f levels, and one of this size was typically a third of HSE06's in our tests."]}, "run_times": {"this_property": ["r²SCAN+rVV10 single point with electric field gradients (24 atoms, 72 k-points, spin-polarised): 1.8 min on 16 vCPUs (Intel Xeon)."]}}